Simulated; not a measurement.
{"formula": "KAgTeF6", "space_group": "P3", "property": "refractive index and optical absorption", "method": {"name": "r²SCAN by independent particles, moved to HSE06's gap, without excitons, local fields, phonons or spin–orbit coupling", "program": "dft", "known_error": "In our tests on 54 crystals with direct gaps over 1.2 eV, it missed the refractive index measured below the gap by 3% on average, while Abbe numbers were about a quarter too high, and absorption near the edge was often only half the measured."}, "notes": ["If p, d or f levels of Te form a band edge, spin–orbit coupling mixes them, which can brighten a weak or forbidden transition, though not one that parity forbids, and can shrink the spread between polarisations.", "The onsets rest on HSE06's gap, which is too narrow in such halides, and leave out excitons, which lower a real edge and so take back part of that error. In our tests on five, that gap lay from 1.5 eV under the measured edge of absorption to 0.3 above it.", "The remaining notes are on the crystal's structure and ground state.", "r²SCAN puts Cu's and Ag's filled d levels too high, so such a compound's gap is typically 1 to 2 eV too narrow, and can close.", "With spin–orbit coupling a gap in r²SCAN is usually too narrow, so it needn't be nearer the real one than the gap without."], "caution": "Some of these results are doubtful; see the notes after them.", "values": {"refractive_index_at_long_wavelengths": 1.62, "electronic_permittivity": 2.63, "refractive_index_at_589_nm": 1.64, "refractive_index_at_589_nm_by_polarisation": {"across c": 1.67, "along c": 1.59}, "birefringence_at_long_wavelengths": 0.076, "birefringence_at_589_nm": 0.084, "abbe_number": 43, "onset_of_direct_absorption_at_1_per_μm_eV": 5.41, "onset_above_band_gap_eV": 0.16, "onset_of_direct_absorption_at_10_per_μm_eV": 6.26, "direct_absorption_at_589_nm_per_μm": 0, "efficiency_of_an_ideal_solar_cell_0.5_μm_thick_by_direct_absorption_percent": 0.0}, "structure": {"cell": {"a": 6.267, "c": 4.123}, "sites": [["K", "1a", 0, 0, 0], ["Ag", "1b", "1/3", "2/3", 0.4926], ["Te", "1c", "2/3", "1/3", 0.3958], ["F", "3d", 0.3031, 0.0188, 0.5145], ["F", "3d", 0.4561, 0.3773, 0.0867]], "relaxed_in": "r²SCAN", "starting_structure": "a calculated one from the Alexandria database"}, "ground_state": {"method": "r²SCAN", "program": "dft", "energy_above_hull_meV_per_atom": 49, "magnetic_order": "none"}, "notes_on_the_results": {"notes": ["Every transition is moved up by 1.34 eV, which makes the least direct gap 5.41 eV, as in HSE06. The band gap in HSE06 is 5.25 eV, and without phonons nothing is absorbed between the two.", "The transition across r²SCAN's least direct gap, at M, is weak: its Kane energy 2|p|²/m is 0.20 eV, as a mean over polarisations (0.30 across c and 0.00 along c). The first transition at that point whose mean Kane energy is 1 eV or more lies 0.88 eV higher.", "Some polarisation reaches 1 per μm at 5.41 eV, and at 5.82 eV all of them do, a spread of 0.42 eV. By axis, it is first reached at 5.41 eV across c and 5.82 eV along c.", "Up to 12 eV, the mean ε₂, smoothed by 0.1 eV, has 5 peaks, of which the lowest in energy and the most prominent are 0.49 at 5.7 eV, 2.0 at 6.5 eV, 3.0 at 8.1 eV and 2.5 at 11.0 eV.", "Spin–orbit coupling, which is left out, narrows the least direct gap by 0.15 eV, and may move the onsets by as much."]}, "run_times": {"this_property": ["HSE06 single point with band energies (9 atoms, 36 k-points, bands at 2 k-points): 14 s on 16 vCPUs (Intel Xeon).", "r²SCAN single point with independent-particle optics (9 atoms, 144 k-points, 73 bands, k·p interpolation between the k-points): 51 s on 4 vCPUs (Intel Xeon).", "r²SCAN single point with independent-particle optics (9 atoms, 144 k-points, 1 k-point for the optics, 17 empty bands): 22 s on 4 vCPUs (Intel Xeon).", "Together these used 8.6 vCPU-minutes."]}}